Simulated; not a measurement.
{"formula": "BaScV2O8", "space_group": "P-3m1", "property": "orbital make-up of the electronic states", "method": {"name": "r²SCAN, with Löwdin's projections of the states", "program": "our DFT code", "known_error": "In our tests on 61 crystals, our DFT code and VASP agreed within 0.05 eV on a centre and 1 point on a share nine times in ten, but another choice of orbitals often changes a share by 10 to 60% of itself, and typically moves a centre by 0.1 eV, or by 0.3 for an early metal's d and 0.7 for a metal's p."}, "notes": ["Our DFT code projects the states on free atoms' orbitals, made orthogonal by Löwdin's method, and our own script averages over energy, so counts and shares are approximate.", "A shell's centre is the mean energy of the middle 80% of its filled states, over all its element's atoms, and its marks are the means around their 10% and 90% points. Its count includes its share of the bonds, so a formally empty shell has one too.", "What a shell has below the lowest energy that is counted, as in the 2s bands of N, O and F, is left out, so its count can be short.", "Energies are from the Fermi level, and states are counted down to −12 eV, or −17 for Ba 5p. A shell may have gaps between its marks, so its centre is a mean and needn't be a level. Weight in a distant band can pull a mark far out, and the centre too.", "Densities of states are of both spins, and are converged to about 5%, except beside narrow peaks and in dips. Those at the Fermi level are averaged over about 0.1 eV, so beside a steep edge they take in its tail.", "The rest of the states lies in shells that aren't named, such as most elements' outer s, or in no orbital, as between the atoms. Most metals' empty p shells aren't projected on, so their neighbours' counts and shares take in part of that weight.", "The empty d shell of Ba is projected on for the shares, and not for the counts.", "The d shells of Ba and Sc are wide enough to take in part of the neighbours' states, so their weight in the filled states and at the Fermi level can be too high.", "These states are calculated without spin–orbit coupling, which would split Ba 5p.", "The remaining notes are on the crystal's structure and ground state.", "r²SCAN can give a metal moments that are too large, or that the real one lacks, and can choose the wrong order."], "caution": "The crystal's structure or ground state is in some doubt; see the notes after the results.", "values": {"filled_shells": {"Ba 5p": {"electrons_per_atom": 5.9, "centre_eV": -10.1, "lower_mark_eV": -10.2, "upper_mark_eV": -9.6}, "Sc 3d": {"electrons_per_atom": 1.1, "centre_eV": -2.7, "lower_mark_eV": -3.5, "upper_mark_eV": -1.1}, "V 3d": {"electrons_per_atom": 2.9, "centre_eV": -2.84, "lower_mark_eV": -3.6, "upper_mark_eV": -1.9}, "O 2p": {"electrons_per_atom": 4.8, "centre_eV": -1.84, "lower_mark_eV": -3.4, "upper_mark_eV": -0.4}}, "states_at_the_fermi_level_per_eV_per_atom": 0.46, "mean_states_per_eV_per_atom_in_ranges_from_the_fermi_level": {"−1.5 to 0 eV": 0.95, "−0.3 to 0 eV": 0.73, "0 to 0.3 eV": 0.25, "0 to 1.5 eV": 0.055}, "shares_at_the_fermi_level_percent": {"O 2p": 97, "V 3d": 1, "Sc 3d": 1, "the rest": 1}, "states_at_the_fermi_level_per_eV_per_atom_of_its_element": {"Ba 5d": 0.026, "Sc 3d": 0.03, "V 3d": 0.023, "O 2p": 0.67}}, "structure": {"cell": {"a": 5.589, "c": 7.33}, "sites": [["Ba", "1a", 0, 0, 0], ["Sc", "1b", 0, 0, 0.5], ["V", "2d", "1/3", "2/3", 0.2447], ["O", "2d", "1/3", "2/3", 0.0183], ["O", "6i", 0.1647, 0.8353, 0.3183]], "relaxed_in": "r²SCAN", "starting_structure": "a calculated one from the Alexandria database"}, "ground_state": {"method": "r²SCAN", "program": "our DFT code", "energy_above_hull_meV_per_atom": 123, "magnetic_order": "ferromagnetic", "kind_of_order_is_decided_in_this_method": false}, "notes_on_the_results": {"notes": ["Within 1.5 eV of the Fermi level the density of states, per eV and atom and averaged over about 0.1 eV, is highest (1.23) at −0.40 eV. Within 1.5 eV of the Fermi level it is lowest (0.000) at the upper end of that range.", "The remaining notes are on the crystal's structure and ground state.", "The magnetic order is undecided, since a rougher run with opposed spins, which are slight within the atomic spheres, ended near or below parallel spins and wasn't followed up.", "The ground state's Fermi level lies about 0.4 eV below a gap of about 3.4 eV, with 1 hole between them for every 12 atoms. The crystal's carriers and moments are those of holes in its anions' p bands. A functional without exact exchange spreads such holes too far, and so can a hybrid on the same symmetric structure. A real crystal would probably trap them, on single anions or in bonds between two, and not be a magnetic metal."]}, "run_times": {"this_property": ["Our DFT code, r²SCAN single point with density of states, 2 runs (12 atoms, 320 k-points, 1,764-point k-mesh for the density of states, spin-polarised): 31 to 48 s each on 16 vCPUs (AMD EPYC).", "Of these, the runs added for the analysis of the shells (methods run: r²SCAN) used 13 vCPU-minutes.", "Of these, the runs added for the analysis of the Fermi level (methods run: r²SCAN) used 8.3 vCPU-minutes.", "A calculation may also rest on runs that weren't added for it."]}}